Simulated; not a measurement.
{"formula": "GaAlSeS", "space_group": "P3m1", "property": "band gap under pressure", "method": {"name": "r²SCAN+rVV10, from cells of slightly less and more volume with the shape and atoms relaxed, at 0 K", "program": "dft", "known_error": "In our tests of r²SCAN on nine mostly stiff crystals without moments, the gap's dE/d ln V was on average 1.0 eV from the measured one and its dE/dP 7 meV per GPa, though a soft crystal's error per GPa can be many times that."}, "notes": ["Its molecules, chains or layers are only weakly bound to one another, so the modulus, and any slope per GPa, is rough.", "The remaining notes are on the crystal's structure and ground state.", "The gap in r²SCAN+rVV10 is typically 20 to 30% too narrow, by our tests."], "structure": {"cell": {"a": 3.673, "c": 7.95}, "sites": [["Ga", "1a", 0, 0, 0], ["Al", "1a", 0, 0, 0.312], ["Se", "1b", "1/3", "2/3", 0.848], ["S", "1c", "2/3", "1/3", 0.4346]], "relaxed_in": "r²SCAN+rVV10", "starting_structure": "a calculated one from the Alexandria database"}, "values": {"gap_slope_with_pressure_meV_per_GPa": -226, "gap_slope_with_log_volume_eV": 5.86, "least_direct_gap_slope_with_log_volume_eV": 1.45, "hydrostatic_bulk_modulus_GPa": 25.9}, "ground_state": {"method": "r²SCAN+rVV10", "program": "dft", "energy_above_hull_meV_per_atom": 67, "band_gap_eV": 1.62, "magnetic_order": "none"}, "notes_on_the_results": {"notes": ["With 2% less and more volume (steps of 0.02 in ln V), and the shape and atoms relaxed, the pressure changes by +0.59 and −0.45 GPa, which is a bulk modulus of 25.9 GPa. Each 1% of volume changes a by 0.12% and c by 0.75%.", "The r²SCAN+rVV10 gap changes by −121 meV when squeezed and by +114 meV when stretched, so dE/d ln V is 5.86 eV and dE/dP is −225.9 meV per GPa.", "The least direct gap changes by −31 meV when squeezed and by +27 meV when stretched, so its dE/d ln V is 1.45 eV and its dE/dP is −55.8 meV per GPa."]}, "run_times": {"this_property": ["r²SCAN+rVV10 relaxation in a fixed cell, 7 runs (4 atoms, 500 k-points): from 9 s (1 step) to 28 s (5 steps) on 4 vCPUs (AMD EPYC), summing to 1.9 min.", "r²SCAN+rVV10 single point with band energies, 3 runs (4 atoms, bands at 53 k-points): from 7 s to 8 s (both of those: 108 k-points) on 4 vCPUs (AMD EPYC), summing to 23 s.", "Together these used 9.2 vCPU-minutes."]}}